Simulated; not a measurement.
{"step": "CHCCCHCHC* → CHCHCCCH* + C*", "face": "NiSi(111)", "about": "Part of a network of reactions for the thermal atomic layer deposition of NiSi on itself. The slab was cut from the crystal at rev-vdW-DF2's lattice (a = 5.156, b = 3.364, c = 5.600 Å), and is 8.2 Å thick, with its lowest 57% of atoms held and Ni and Si outermost. In rev-vdW-DF2 it had the lowest surface energy, by only 1 to 3%, of 39 endings of 9 low-index faces that aren't polar, each in its smallest cell, at chemical potentials midway between those of the film's equilibria with its two neighbouring solids. In rev-vdW-DF2's tests of this slab with Cl, CO and an adatom, a finer k-mesh than the energies' moved an energy of adsorption by up to 0.01 eV (0.8%), a wider cell (where the site was the same) by 0.009 eV (0.7%), and more held layers by 0.03 eV (2.3%), where the percentages are of those energies' mean size.", "method": "Plane-wave PAW DFT in our DFT code. rev-vdW-DF2 made the structures and vibrations, from starts that learned potentials proposed, and r²SCAN+rVV10, optB88-vdW and RPBE are single points on those structures. optB88-vdW is close kin to rev-vdW-DF2, so their agreement shows little, and RPBE has no dispersion, so it binds large fragments too weakly. A star marks what is adsorbed. Each fragment is alone in its cell on a clean face, where a film that grows is crowded and rough. Energies are electronic, with no zero-point energy unless they say so. The slab is Ni42Si48, with its lowest 51 atoms held, in a cell of 1.16 nm² by 25 Å, with a dipole correction. Its k-mesh is 2×2 shifted for structures and 3×3 shifted for energies, which are extrapolated from a Gaussian smearing of 0.2 eV. Each energy had a search for lower electronic states. rev-vdW-DF2's also tested for a magnet, and the other methods have spin only where it found one. Wavenumbers are with the slab held still, so by the reduced mass the stretch of a bond to one of its atoms is too low, by up to about half where that atom is much the lighter. Reactants and products are each at their lowest found, and apart, from runs that aren't among those timed here. Atoms count as bonded within 1.22 times the sum of their covalent radii plus 0.1 Å, and hollows of different stacking aren't told apart.", "search": "The learned potential PET-MAD began 18 scans and 40 guesses with the bonds half made, and refined the lowest, which it also tried at 24 other places. Another learned potential climbed from 32 copies of the lowest tops. DFT tried 2 of the lowest paths, and a lower one may exist. Moves between sites and conformers are taken to be faster than the step. One calculator jumped between all these structures, which is the likely cause of any warning on its trajectory's energy.", "known_errors": ["Against 15 barriers of small molecules on Ru, Rh, Ir and NiAl, derived from measurements (three are those of functionals that match molecular beams, one of them RPBE), the mean absolute error was 0.41 eV (46% of the mean size) in rev-vdW-DF2, 0.50 (55%) in r²SCAN+rVV10, 0.35 (39%) in optB88-vdW and 0.16 (18%) in RPBE. On average rev-vdW-DF2 put the 7 from the gas 0.56 eV (77%) too low, the 5 splittings on the surface 0.29 eV (31%) too low and the 3 recombinations 0.28 eV (22%) too high. In rev-vdW-DF2, 29 differences between them of over 0.2 eV (0.87 on average) were 58% off, and 86% had the right sign. So rev-vdW-DF2 missed our pass mark (0.2 eV and 25%, with differences under 50% off and 85% right in sign). RPBE met it. Trends between faces are barely tested. No measured case had a halogen, a precursor or a large ligand, or was on Mo or a silicide.", "A random 162 steps were searched again on PET-MAD alone, about three times as hard and from another seed. In rev-vdW-DF2 its top was over 0.1 eV lower (about 14% of a typical barrier) in 24, and that much higher in 11. Only 10 of the lower ones were converged saddles that lead to the products, and those were at most 0.5 eV lower.", "As a test of the program alone, VASP made r²SCAN+rVV10 single points on the same structures for 1099 steps of smaller fragments without spin. Its barriers differed from our DFT code's by a mean 0.004 eV (0.6% of their mean size), and by at most 0.03."], "outcome": "The top is a saddle that was converged on DFT's forces, with a negative curvature along its mode. DFT relaxations from its two sides gave the structures before and after it. Those could stop at 0.05 eV/Å, so either may be a shelf and no true minimum.", "top_above_the_reactants_eV": {"rev-vdW-DF2": 1.32, "r²SCAN+rVV10": 1.4, "optB88-vdW": 1.29, "RPBE": 1.26, "range": "0.14 eV, 11% of their mean size (0.11 eV without RPBE)"}, "reaction_energy_eV": {"rev-vdW-DF2": 0.08, "r²SCAN+rVV10": -0.1, "optB88-vdW": 0.02, "RPBE": -0.05, "range": "0.18 eV, of values near zero (0.18 eV without RPBE)", "signs": "differ"}, "rates": {"about": "By transition-state theory, at kT/h over the highest in free energy of the top and the two sides, with no tunnelling, diffusion or count of equivalent paths. Where two fragments meet, a constant is per site, and is to be multiplied by both coverages. The adsorbate's atoms vibrate harmonically on a rigid slab, with imaginary modes and those under 50 cm⁻¹ raised to that, which understates the entropy of what is loosely bound.", "°C": [200, 300, 400], "forward": {"rev-vdW-DF2_zero_point_change_to_the_top_eV": -0.07, "rev-vdW-DF2_prefactor_over_the_top_at_300_°C_per_s": "9.8e+12", "log10_rate_constant_per_s": {"rev-vdW-DF2": [-0.4, 2.0, 3.7], "r²SCAN+rVV10": [-1.2, 1.3, 3.1], "optB88-vdW": [-0.1, 2.3, 3.9], "RPBE": [0.3, 2.5, 4.1], "range": [1.5, 1.2, 1.0], "range_without_RPBE": [1.1, 1.0, 0.8]}}, "backward": {"rev-vdW-DF2_zero_point_change_to_the_top_eV": -0.04, "rev-vdW-DF2_prefactor_over_the_top_at_300_°C_per_s": "6.5e+12", "log10_rate_constant_per_s": {"rev-vdW-DF2": [0.0, 2.3, 3.9], "r²SCAN+rVV10": [-2.8, 0.0, 1.9], "optB88-vdW": [-0.4, 1.9, 3.6], "RPBE": [-0.8, 1.6, 3.3], "range": [2.8, 2.3, 2.0], "range_without_RPBE": [2.8, 2.3, 2.0]}}}, "in_rev-vdW-DF2": {"apart": {"CHCCCHCHC*": "C to 1 Ni and 2 Si; C to 1 Si (×2); C to 1 Ni; C to 1 Ni and 1 Si; C to 2 Si", "CHCHCCCH*": "C to 1 Ni and 1 Si (×2); C to 2 Si; C to 1 Si", "C*": "C to 1 Ni and 3 Si"}, "along_the_path": {"before": {"eV_against_the_top_on_the_structures_mesh": -1.23, "parting_C1–C2_Å": 1.46, "bonded": "C to 1 Ni and 2 Si; C to 2 Si; C to 1 Ni and 1 Si (×2)"}, "top": {"eV_against_the_top_on_the_structures_mesh": 0.0, "parting_C1–C2_Å": 2.28, "bonded": "C to 2 Ni and 2 Si; C to 1 Si; C to 2 Si; C to 1 Ni and 1 Si (×2)"}, "after": {"eV_against_the_top_on_the_structures_mesh": -0.24, "parting_C1–C2_Å": 3.04, "bonded": "C to 2 Ni and 2 Si; C to 1 Si; C to 2 Si; C to 1 Ni and 1 Si (×2)"}}, "at_the_top": {"bonds_to_the_slab_Å": {"C1–Si(s)": [1.84, 1.85], "C1–Ni(s)": [2.14, 2.24], "C2–Si(s)": [1.93], "C6–Si(s)": [1.95, 2.0], "C7–Si(s)": [1.92], "C7–Ni(s)": [2.09], "C8–Si(s)": [1.94], "C8–Ni(s)": [2.06]}, "own_bonds_Å": {"C2–H3": 1.1, "C2–C4": 1.41, "C4–H5": 1.1, "C4–C6": 1.45, "C6–C7": 1.52, "C7–C8": 1.42, "C8–H9": 1.09}, "bader_charge_e": -4.7, "bader_charges_e": {"C1": -1.68, "C2": -0.66, "H3": 0.05, "C4": -0.01, "H5": 0.04, "C6": -1.07, "C7": -0.72, "C8": -0.71, "H9": 0.06}, "work_function_eV": {"clean": 4.92, "with_it": 4.46}, "d_band_centre_of_the_bonded_atoms_when_clean_eV": -2.04, "largest_move_of_a_slab_atom_Å": 0.4, "wavenumbers_cm-1": "270i 243 272 296 331 366 385 415 432 513 544 591 706 734 761 778 867 883 1063 1095 1149 1248 1259 1331 3009 3036 3045", "structure_Å": "C1 0.00 0.00 0.11; C2 1.21 -1.18 1.64; H3 1.44 -0.50 2.47; C4 0.23 -2.15 1.90; H5 -0.30 -2.12 2.86; C6 -0.29 -3.04 0.87; C7 -1.65 -3.70 0.78; C8 -2.93 -3.36 1.28; H9 -3.12 -2.66 2.10; Ni(s) 1.63 0.56 -1.33; Si(s) -0.29 1.69 -0.55; Si(s) -0.54 -1.65 -0.54; Ni(s) -2.12 0.07 -0.21; Si(s) 2.43 -1.15 0.15; Si(s) 1.05 -3.92 -0.25; Si(s) -1.80 -5.18 -0.43; Ni(s) -2.70 -2.54 -0.60; Si(s) -4.22 -4.16 0.07"}}, "doubts": ["Some of these results are doubtful; see the notes after them."], "notes_on_the_results": {"doubts": ["C* moves distant atoms of the slab by up to 0.46 Å, so its energy may include a change of the face itself."]}, "run_times": ["a search for a fragment's poses with the learned potential PET-MAD (99 atoms): 871 s on 16 vCPUs (AMD EPYC).", "a search for a step's saddles with the learned potential PET-MAD (99 atoms): 1,169 s on 16 vCPUs (AMD EPYC).", "rev-vdW-DF2 search for a saddle and its ends in our DFT code, with the learned potential PET-MAD choosing the steps (99 atoms): 1,064 s on 16 vCPUs (AMD EPYC).", "rev-vdW-DF2 relaxation of a slab in our DFT code (90 atoms): 40 s on 16 vCPUs (AMD EPYC).", "rev-vdW-DF2 single point on a slab in our DFT code, with a search for lower electronic states, 3 runs (90 to 99 atoms): 27 to 403 s each on 16 vCPUs (AMD EPYC).", "r²SCAN+rVV10 single point on a slab in our DFT code, with a search for lower electronic states, 2 runs (90 to 99 atoms): 126 to 287 s each on 16 vCPUs (AMD EPYC).", "optB88-vdW single point on a slab in our DFT code, with a search for lower electronic states, 2 runs (90 to 99 atoms): 44 to 73 s each on 16 vCPUs (AMD EPYC).", "RPBE single point on a slab in our DFT code, with a search for lower electronic states, 2 runs (90 to 99 atoms): 29 to 67 s each on 16 vCPUs (AMD EPYC).", "searches for saddles and their ends with a learned potential, and not DFT (99 atoms): 18 s on one shared H100.", "rev-vdW-DF2 force constants of an adsorbate by finite differences in our DFT code, 2 runs (99 atoms): 601 to 793 s each on 16 vCPUs (AMD EPYC)."]}